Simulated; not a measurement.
{"step": "CHCCHCCHO* + O* → CHCCHCCO* + OH*", "face": "Rh(100)", "about": "Part of a network of reactions for the thermal atomic layer deposition of Rh on itself. The slab was cut from the crystal at rev-vdW-DF2's lattice (a = 3.811 Å), and is 7.6 Å thick, with its lowest 60% of atoms held. In rev-vdW-DF2 its surface energy is 14% above that of the lowest face that was tried, (111). In rev-vdW-DF2's tests of this slab with Cl, CO and an adatom, a finer k-mesh than the energies' moved an energy of adsorption by up to 0.01 eV (0.6%), a wider cell (where the site was the same) by 0.007 eV (0.4%), and more held layers by 0.02 eV (1.1%), where the percentages are of those energies' mean size.", "method": "Plane-wave PAW DFT in our DFT code. rev-vdW-DF2 made the structures and vibrations, from starts that learned potentials proposed, and r²SCAN+rVV10, optB88-vdW and RPBE are single points on those structures. optB88-vdW is close kin to rev-vdW-DF2, so their agreement shows little, and RPBE has no dispersion, so it binds large fragments too weakly. A star marks what is adsorbed. Each fragment is alone in its cell on a clean face, where a film that grows is crowded and rough. Energies are electronic, with no zero-point energy unless they say so. The slab is Rh80, with its lowest 48 atoms held, in a cell of 1.16 nm² by 25 Å, with a dipole correction. Its k-mesh is 2×2 shifted for structures and 3×3 for energies, which are extrapolated from a Gaussian smearing of 0.2 eV. Each energy had a search for lower electronic states. rev-vdW-DF2's also tested for a magnet, and the other methods have spin only where it found one. Wavenumbers are with the slab held still, so by the reduced mass the stretch of a bond to one of its atoms is too low, by up to about half where that atom is much the lighter. Reactants and products are each at their lowest found, and apart, from runs that aren't among those timed here. Atoms count as bonded within 1.22 times the sum of their covalent radii plus 0.1 Å, and hollows of different stacking aren't told apart.", "search": "The learned potential PET-MAD began 18 scans and 40 guesses with the bonds half made, and refined the lowest, which it also tried at 24 other places. Another learned potential climbed from 32 copies of the lowest tops. DFT tried 3 of the lowest paths, and a lower one may exist. Moves between sites and conformers are taken to be faster than the step. One calculator jumped between all these structures, which is the likely cause of any warning on its trajectory's energy.", "known_errors": ["Against 15 barriers of small molecules on Ru, Rh, Ir and NiAl, derived from measurements (three are those of functionals that match molecular beams, one of them RPBE), the mean absolute error was 0.41 eV (46% of the mean size) in rev-vdW-DF2, 0.50 (55%) in r²SCAN+rVV10, 0.35 (39%) in optB88-vdW and 0.16 (18%) in RPBE. On average rev-vdW-DF2 put the 7 from the gas 0.56 eV (77%) too low, the 5 splittings on the surface 0.29 eV (31%) too low and the 3 recombinations 0.28 eV (22%) too high. In rev-vdW-DF2, 29 differences between them of over 0.2 eV (0.87 on average) were 58% off, and 86% had the right sign. So rev-vdW-DF2 missed our pass mark (0.2 eV and 25%, with differences under 50% off and 85% right in sign). RPBE met it. Trends between faces are barely tested. No measured case had a halogen, a precursor or a large ligand, or was on Mo or a silicide.", "A random 162 steps were searched again on PET-MAD alone, about three times as hard and from another seed. In rev-vdW-DF2 its top was over 0.1 eV lower (about 14% of a typical barrier) in 24, and that much higher in 11. Only 10 of the lower ones were converged saddles that lead to the products, and those were at most 0.5 eV lower.", "As a test of the program alone, VASP made r²SCAN+rVV10 single points on the same structures for 1099 steps of smaller fragments without spin. Its barriers differed from our DFT code's by a mean 0.004 eV (0.6% of their mean size), and by at most 0.03."], "outcome": "The top is a saddle that was converged on DFT's forces, with a negative curvature along its mode. DFT relaxations from its two sides gave the structures before and after it. Those could stop at 0.05 eV/Å, so either may be a shelf and no true minimum.", "top_above_the_reactants_eV": {"rev-vdW-DF2": 1.34, "r²SCAN+rVV10": 1.62, "optB88-vdW": 1.32, "RPBE": 1.01, "range": "0.61 eV, 46% of their mean size (0.30 eV without RPBE)"}, "reaction_energy_eV": {"rev-vdW-DF2": -0.02, "r²SCAN+rVV10": 0.06, "optB88-vdW": -0.05, "RPBE": -0.41, "range": "0.47 eV, 348% of their mean size (0.11 eV without RPBE)", "signs": "differ"}, "rates": {"about": "By transition-state theory, at kT/h over the highest in free energy of the top and the two sides, with no tunnelling, diffusion or count of equivalent paths. Where two fragments meet, a constant is per site, and is to be multiplied by both coverages. The adsorbate's atoms vibrate harmonically on a rigid slab, with imaginary modes and those under 50 cm⁻¹ raised to that, which understates the entropy of what is loosely bound.", "°C": [200, 300, 400], "forward": {"rev-vdW-DF2_zero_point_change_to_the_top_eV": -0.13, "rev-vdW-DF2_prefactor_over_the_top_at_300_°C_per_s": "2.4e+13", "log10_rate_constant_per_s": {"rev-vdW-DF2": [0.5, 2.8, 4.4], "r²SCAN+rVV10": [-2.5, 0.3, 2.3], "optB88-vdW": [0.7, 2.9, 4.5], "RPBE": [3.9, 5.6, 6.8], "range": [6.4, 5.3, 4.5], "range_without_RPBE": [3.2, 2.6, 2.2]}}, "backward": {"rev-vdW-DF2_zero_point_change_to_the_top_eV": -0.15, "rev-vdW-DF2_prefactor_over_the_top_at_300_°C_per_s": "4.6e+12", "log10_rate_constant_per_s": {"rev-vdW-DF2": [-0.2, 2.0, 3.6], "r²SCAN+rVV10": [-2.3, 0.3, 2.2], "optB88-vdW": [-0.3, 2.0, 3.6], "RPBE": [-0.9, 1.5, 3.2], "range": [2.1, 1.7, 1.4], "range_without_RPBE": [2.1, 1.7, 1.4]}}}, "in_rev-vdW-DF2": {"apart": {"CHCCHCCHO*": "C to 2 Rh (×3); C to 1 Rh (×2); O to 2 Rh", "O*": "O to 4 Rh", "CHCCHCCO*": "C to 2 Rh (×3); C to 1 Rh (×2)", "OH*": "O to 2 Rh"}, "along_the_path": {"before": {"eV_against_the_top_on_the_structures_mesh": -0.52, "parting_C7–H8_Å": 1.11, "forming_H8–O10_Å": 1.99, "bonded": "C to 2 Rh (×3); C to 1 Rh; O to 2 Rh"}, "top": {"eV_against_the_top_on_the_structures_mesh": 0.0, "parting_C7–H8_Å": 1.37, "forming_H8–O10_Å": 1.19, "bonded": "C to 2 Rh (×3); C to 1 Rh; O to 2 Rh"}, "after": {"eV_against_the_top_on_the_structures_mesh": -1.25, "parting_C7–H8_Å": 2.26, "forming_H8–O10_Å": 0.98, "bonded": "C to 2 Rh (×3); C to 1 Rh (×2); O to 2 Rh"}}, "at_the_top": {"bonds_to_the_slab_Å": {"C1–Rh(s)": [2.07, 2.09], "C3–Rh(s)": [2.0, 2.1], "C4–Rh(s)": [2.21], "C6–Rh(s)": [2.09, 2.11], "O10–Rh(s)": [1.98, 1.99]}, "own_bonds_Å": {"C1–C3": 1.42, "C3–C4": 1.42, "C4–C6": 1.48, "C6–C7": 1.46, "C7–H8": 1.37, "C7–O9": 1.21, "H8–O10": 1.19}, "bader_charge_e": -1.14, "bader_charges_e": {"C1": -0.2, "C3": -0.21, "C4": -0.04, "C6": -0.2, "C7": 0.8, "O9": -1.0, "O10": -0.81}, "work_function_eV": {"clean": 5.37, "with_it": 5.45}, "d_band_centre_of_the_bonded_atoms_when_clean_eV": -1.69, "largest_move_of_a_slab_atom_Å": 0.16, "wavenumbers_cm-1": "1198i 33 135 183 257 297 315 335 356 365 427 435 446 480 554 570 681 736 836 898 989 1017 1039 1083 1192 1227 1384 1678 2966 2983", "structure_Å": "C1 0.00 0.00 1.49; H2 -0.01 0.53 2.46; C3 0.07 -1.42 1.39; C4 -0.52 -2.57 1.98; H5 -1.16 -2.50 2.86; C6 -0.12 -3.94 1.57; C7 -0.49 -4.97 2.54; H8 -0.15 -6.21 2.08; O9 -1.06 -4.93 3.60; O10 -0.05 -7.24 1.49; Rh(s) -1.36 0.71 0.08; Rh(s) 1.30 0.75 0.06; Rh(s) -1.47 -1.97 0.08; Rh(s) 1.40 -1.89 -0.02; Rh(s) -1.42 -4.64 0.07; Rh(s) 1.27 -4.53 0.13; Rh(s) -1.45 -7.34 0.08; Rh(s) 1.36 -7.30 0.10"}}, "run_times": ["a search for a fragment's poses with the learned potential PET-MAD (89 atoms): 691 s on 16 vCPUs (AMD EPYC).", "a search for a step's saddles with the learned potential PET-MAD (90 atoms): 2,572 s on 16 vCPUs (AMD EPYC).", "rev-vdW-DF2 search for a saddle and its ends in our DFT code, with the learned potential PET-MAD choosing the steps (90 atoms): 1,325 s on 16 vCPUs (AMD EPYC).", "rev-vdW-DF2 relaxation of a slab in our DFT code (80 atoms): 67 s on 16 vCPUs (Intel Xeon).", "rev-vdW-DF2 single point on a slab in our DFT code, with a search for lower electronic states, 3 runs (80 to 90 atoms): 36 to 789 s each on 16 vCPUs (AMD EPYC, Intel Xeon).", "r²SCAN+rVV10 single point on a slab in our DFT code, with a search for lower electronic states, 2 runs (80 to 90 atoms): 157 to 583 s each on 16 vCPUs (AMD EPYC, Intel Xeon).", "optB88-vdW single point on a slab in our DFT code, with a search for lower electronic states, 2 runs (80 to 90 atoms): 90 to 129 s each on 16 vCPUs (AMD EPYC, Intel Xeon).", "RPBE single point on a slab in our DFT code, with a search for lower electronic states, 2 runs (80 to 90 atoms): 153 to 161 s each on 16 vCPUs (Intel Xeon).", "searches for saddles and their ends with a learned potential, and not DFT (90 atoms): 10 s on one shared H100.", "rev-vdW-DF2 force constants of an adsorbate by finite differences in our DFT code, 2 runs (90 atoms): 671 to 1,411 s each on 16 vCPUs (AMD EPYC, Intel Xeon)."]}